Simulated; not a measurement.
{"formula": "RbF", "space_group": "Fm-3m", "property": "elastic stiffness", "method": {"name": "r²SCAN, from the stresses under strains of about 1% with the atoms relaxed, at 0 K", "program": "dft", "known_error": "In our tests of r²SCAN on semiconductors and insulators without moments, the bulk modulus was typically 6% from the measured one (167 crystals), and the shear modulus 4%, mostly too high (57)."}, "notes": ["The constants are the independent ones, in Voigt's notation.", "The first three moduli are a polycrystal's, as Hill's means of Reuss's and Voigt's bounds, and they give the sound speeds and the Debye temperature. The hydrostatic bulk modulus is a single crystal's, in the limit of zero pressure. The minimum conductivity is Cahill's estimate of what vibrations alone would carry in the same solid fully disordered, at high temperature, and isn't the crystal's.", "An elastically stable crystal can still have unstable vibrations.", "The remaining notes are on the crystal's structure and ground state.", "The gap of a halide in r²SCAN is typically 25 to 35% too narrow, by our tests."], "values": {"bulk_modulus_GPa": 30.4, "shear_modulus_GPa": 14.1, "young_modulus_GPa": 36.7, "poisson_ratio": 0.3, "elastically_stable": true, "elastic_constants_GPa": {"C11": 65.1, "C12": 13.1, "C44": 9.2}, "density_g_per_cm3": 3.88, "hydrostatic_bulk_modulus_GPa": 30.4, "bulk_modulus_bounds_GPa": [30.4, 30.4], "shear_modulus_bounds_GPa": [12.4, 15.9], "universal_anisotropy_index": 1.4, "bulk_over_shear_modulus": 2.15, "young_moduli_along_x_y_z_GPa": [60.7, 60.7, 60.7], "linear_compressibilities_along_x_y_z_per_TPa": [11.0, 11.0, 11.0], "longitudinal_sound_speed_km_per_s": 3.56, "transverse_sound_speed_km_per_s": 1.91, "mean_sound_speed_km_per_s": 2.13, "debye_temperature_K": 225, "minimum_lattice_thermal_conductivity_W_per_m_K": 0.52}, "measured": ["The measured bulk modulus is 28 GPa, at room temperature, from the elastic constants, on a single crystal (assessed by Jones, thesis, 1976).", "The measured isotropic shear modulus is 12.7 GPa, at room temperature, from the elastic constants, on a single crystal (assessed by Jones, thesis, 1976).", "Crystals usually soften as they warm, so a modulus that is measured at room temperature tends to lie below the true one at 0 K.", "Measured: C11 57 GPa (rock salt, single crystal).", "Measured: C11 55.09 GPa (NaCl type, single crystal, 300 K).", "Measured: C12 14 GPa (295 K).", "Measured: C12 13.95 GPa (NaCl structure, single crystal, 298 K, adiabatic, ultrasonic).", "Measured: C12 14.49 GPa (NaCl type, single crystal, 300 K, adiabatic).", "Measured: C44 9.25 GPa (300 K).", "Measured: C44 9.1 GPa (rock salt, single crystal).", "Measured: C44 9.25 GPa (rocksalt).", "Measured: Debye temperature 212 K (NaCl structure, 298 K, from elastic constants, from room-temperature elastic constants).", "Measured: Debye temperature 216 K (NaCl structure, 298 K, from Debye-Waller factors, X-ray/neutron diffraction or Mossbauer).", "Measured: Debye temperature 215.1 K (rock salt, single crystal, 295 K, from elastic constants, Hill average of room-temperature elastic constants, ultrasonic pulse).", "Measured: Poisson's ratio 0.303 (rock salt, single crystal, 300 K, Hill average from single-crystal constants, ultrasonic pulse).", "Measured: Poisson's ratio 0.299 (rock salt, 295 K, Hill average of single-crystal constants, ultrasonic pulse).", "Measured: Young's modulus 33.35 GPa (NaCl structure, polycrystal, 298 K, Voigt-Reuss-Hill average of single-crystal constants, from single-crystal elastic constants).", "Measured: bulk modulus 26.2 GPa (NaCl structure, 298 K, adiabatic).", "Measured: bulk modulus 30.1 GPa (4.2 K).", "Measured: bulk modulus 27.72 GPa (NaCl structure, 298 K, from single-crystal elastic constants).", "Measured: density 3.74 g/cm³ (rock-salt).", "Measured: density 3.86 g/cm³ (halite type).", "Measured: longitudinal speed of sound 3.416 km/s (rock salt, 295 K, Hill average of single-crystal constants, ultrasonic pulse).", "Measured: longitudinal speed of sound 3.42 km/s (rock salt, polycrystal).", "Measured: shear modulus 13 GPa (rocksalt).", "Measured: transverse speed of sound 1.828 km/s (rock salt, 295 K, Hill average of single-crystal constants, ultrasonic pulse).", "Measured: transverse speed of sound 1.82 km/s (rock salt, polycrystal)."], "structure": {"cell": {"a": 5.635}, "sites": [["Rb", "4a", 0, 0, 0], ["F", "4b", 0.5, 0.5, 0.5]], "relaxed_in": "r²SCAN", "starting_structure": "a measured one from the Crystallography Open Database"}, "ground_state": {"method": "r²SCAN", "program": "dft", "energy_above_hull_meV_per_atom": 0, "magnetic_order": "none"}, "run_times": {"this_property": ["r²SCAN relaxation in a fixed cell for the elastic constants, 2 runs (2 atoms, 432 k-points, 1 step): 4 s each on 4 vCPUs (AMD EPYC)."]}}